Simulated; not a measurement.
{"formula": "LaNi12B6", "space_group": "Cmc2_1", "property": "relaxed structure and ground state", "method": {"name": "PBEsol", "program": "dft", "in_general": "The crystal is relaxed with density functional theory in a plane-wave PAW code, using PBEsol, a GGA functional, with spin. DFT starts from a learned potential's guess (PET-MAD or PET-OMat) where that lies near the starting structure, and from the starting structure too where the guess goes far. A few collinear magnetic orders are tried wherever a moment survives, and the relaxation keeps the starting symmetry unless such an order lowers it. All this is at 0 K, for perfectly ordered crystals, without zero-point energy, spin–orbit coupling, a Hubbard U or long-range dispersion forces."}, "structure": {"cell": {"a": 9.503, "b": 7.324, "c": 10.952}, "sites": [["La", "4a", 0, 0.1677, 0.0001], ["Ni", "4a", 0, 0.2222, 0.4002], ["Ni", "4a", 0, 0.4312, 0.5836], ["Ni", "8b", 0.1334, 0.0119, 0.245], ["Ni", "8b", 0.1325, 0.3282, 0.7643], ["Ni", "8b", 0.1325, 0.3414, 0.225], ["Ni", "8b", 0.182, 0.1882, 0.5628], ["Ni", "8b", 0.1907, 0.4655, 0.4326], ["B", "4a", 0, 0.1648, 0.6662], ["B", "4a", 0, 0.4854, 0.3389], ["B", "8b", 0.2062, 0.1925, 0.3781], ["B", "8b", 0.2141, 0.4621, 0.6142]], "relaxed_in": "PBEsol", "starting_structure": "a measured one from the Crystallography Open Database", "before_relaxation": {"space_group": "Cmc2_1", "cell": {"a": 9.598, "b": 7.414, "c": 11.075}, "sites": [["La", "4a", 0, 0.1672, 0], ["Ni", "4a", 0, 0.2219, 0.3993], ["Ni", "4a", 0, 0.4324, 0.5837], ["Ni", "8b", 0.1322, 0.0126, 0.2455], ["Ni", "8b", 0.1316, 0.3267, 0.7647], ["Ni", "8b", 0.133, 0.3425, 0.225], ["Ni", "8b", 0.182, 0.1872, 0.5621], ["Ni", "8b", 0.1919, 0.4661, 0.4317], ["B", "4a", 0, 0.167, 0.667], ["B", "4a", 0, 0.486, 0.34], ["B", "8b", 0.205, 0.197, 0.376], ["B", "8b", 0.216, 0.457, 0.614]]}}, "values": {"volume_Å3_per_atom": 10.03, "density_g_per_cm3": 7.91, "formation_energy_eV_per_atom": -0.444, "band_gap_eV": 0.0, "magnetic_order": "none"}, "measured": ["Measured at an unlisted temperature: a = 9.598 Å, b = 7.414 Å and c = 11.075 Å (Izvestiya Akademii Nauk SSSR, Neorganicheskie Materialy 26, 2220, 1990; COD 1511616). The relaxed volume is 3.3% smaller. In the measured cell, the relaxed fractional coordinates put every atom within 0.05 Å of its measured place."], "notes_on_the_results": {"notes": ["Relaxed LaNi₁₂B₆: space group Cmc2_1, 38 atoms in the primitive cell, 10.03 Å³ per atom, 7.91 g/cm³", "Neighbours: La has 6 B at 3.04 to 3.26 Å and 18 Ni at 3.04 to 3.34 Å [4 more B at 3.55 to 3.61 Å]. Ni1 has 3 B (2 at 1.99 and 1 at 2.04 Å), 9 Ni at 2.46 to 2.62 Å and 1 La at 3.06 Å. Ni2 has 3 B (2 at 2.07 and 1 at 2.15 Å), 9 Ni at 2.46 to 2.60 Å and 1 La at 3.08 Å [1 more B at 2.71 Å]. Ni3 has 3 B (1 at 2.01, 1 at 2.05 and 1 at 2.09 Å), 8 Ni at 2.42 to 2.67 Å and 2 La at 3.18 and 3.34 Å. Ni4 has 4 B at 1.98 to 2.07 Å, 8 Ni at 2.45 to 2.59 Å and 1 La at 3.10 Å. Ni5 has 3 B (1 at 2.04, 1 at 2.06 and 1 at 2.12 Å), 9 Ni at 2.42 to 2.60 Å and 1 La at 3.04 Å. Ni6 and Ni7 have 4 B at 2.00 to 2.11 Å, 7 Ni at 2.45 to 2.67 Å and 2 La at 3.18 to 3.32 Å [more Ni from 3.29 Å]. B1, B2, B3 and B4 have 7 Ni at 1.98 to 2.15 Å and 1 La at 3.04 to 3.26 Å.", "Formation energy: −0.444 eV per atom, from double hcp La (space group P6_3/mmc), ferromagnetic fcc Ni (space group Fm-3m) and α-rhombohedral B (space group R-3m).", "Magnetism: no moments. No lower state came from starting with parallel or opposed spins.", "Band gap (PBEsol): none, so it is a metal. The density of states at the Fermi level, averaged over about 0.1 eV, is 0.45 per eV per atom."]}, "run_times": {"this_calculation": ["The learned potential PET-OMat, first guess at the structure, which DFT may not use (38 atoms): 15 s on 4 vCPUs (AMD EPYC).", "PBEsol single point, 2 runs (38 atoms): 35 s (96 k-points, light settings) and 59 s (32 k-points, spin-polarised) on 4 vCPUs (AMD EPYC).", "PBEsol single point, 15 runs: from 27 s (38 atoms, 96 k-points, spin-polarised, light settings) to 96 s (76 atoms, 48 k-points, spin-polarised, light settings) on 16 vCPUs, summing to 11 min.", "PBEsol relaxation (38 atoms, 108 k-points, 5 steps): 35 s on 16 vCPUs (AMD EPYC).", "PBEsol single point with band energies (38 atoms, 144 k-points, bands at 129 k-points): 70 s on 16 vCPUs (AMD EPYC).", "Together these used 3.6 vCPU-hours."]}}